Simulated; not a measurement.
{"formula": "ScAuAl", "space_group": "P-62m", "property": "electric field gradients and quadrupole couplings", "method": {"name": "r²SCAN", "program": "dft", "known_error": "These runs use's own PAW data, which differ from the ground state's."}, "notes": ["The gradients are for atoms at rest. Vzz is the tensor's principal value of largest size. A coupling is the size of eQVzz/h, for the isotope's tabulated quadrupole moment Q (Stone, IAEA, INDC(NDS)-0833, 2021). A site's number counts its element's sites in the structure's order.", "Spin–orbit coupling is left out, which can move the gradients at and beside Au. In our tests it moved some heavy elements' by next to nothing, and Bi's in Bi₂Se₃ by over half."], "caution": "Some of these results are doubtful; see the notes after them.", "structure": {"cell": {"a": 7.081, "c": 3.824}, "sites": [["Sc", "3f", 0.41, 0, 0], ["Au", "1a", 0, 0, 0], ["Au", "2d", "1/3", "2/3", 0.5], ["Al", "3g", 0.747, 0, 0.5]], "relaxed_in": "r²SCAN", "starting_structure": "a calculated one from the Open Quantum Materials Database"}, "values": {"sites": {"Sc": {"Vzz_1e21_V_per_m2": -1.88, "asymmetry": 0.82, "isotope": "45Sc", "quadrupole_coupling_size_MHz": 10.0, "highest_NQR_line_MHz": 1.99}, "Au1": {"Vzz_1e21_V_per_m2": 6.95, "asymmetry": 0.0, "Vzz_axis": "along c", "isotope": "197Au", "quadrupole_coupling_size_MHz": 91.9, "highest_NQR_line_MHz": 46.0}, "Au2": {"Vzz_1e21_V_per_m2": 24.5, "asymmetry": 0.0, "Vzz_axis": "along c", "isotope": "197Au", "quadrupole_coupling_size_MHz": 325, "highest_NQR_line_MHz": 162}, "Al": {"Vzz_1e21_V_per_m2": -0.87, "asymmetry": 0.45, "isotope": "27Al", "quadrupole_coupling_size_MHz": 3.09, "highest_NQR_line_MHz": 0.893}}}, "ground_state": {"method": "r²SCAN", "program": "dft", "energy_above_hull_meV_per_atom": 0, "magnetic_order": "none"}, "notes_on_the_results": {"notes": ["At Au1, a coarser mesh of k-points changes the gradient by 19%.", "By Löwdin's projections in the DFT code, Au1's d orbitals hold 9.50 electrons, and dxy + dx²−y² − (dxz + dyz)/2 − dz² is +0.03, with z along the axis of Vzz; Au2's d orbitals hold 9.53 electrons, and dxy + dx²−y² − (dxz + dyz)/2 − dz² is −0.02, with z along the axis of Vzz. These counts move charge from anions to cations, so they compare only between sites with like neighbours, and to about 0.03 electron. A positive imbalance makes Vzz more positive, but uneven p orbitals, which aren't counted, often outweigh it.", "The gradient at Au1 and Au2 is less sure than the known error says. Those of linear gold(I) were 11 to 38% too small, and those of square-planar gold(III) up to 1.9 mm/s off, most of all where the measured one is near zero.", "At Sc and Al, a coarser mesh of k-points may change the gradient by up to a quarter, or by 0.04 × 10²¹ V/m² where it is small.", "Where the asymmetry is near 1, Vzz's sign and axis say little."]}, "run_times": {"this_property": ["r²SCAN single point with electric field gradients (9 atoms, 3,024 k-points): 2.5 min on 4 vCPUs (Intel Xeon).", "r²SCAN single point with electric field gradients on a coarser k-mesh as a check (9 atoms, 1,377 k-points): 24 s on 4 vCPUs (Intel Xeon).", "r²SCAN single point (9 atoms, 637 k-points): 23 s on 4 vCPUs (AMD EPYC).", "Together these used 13 vCPU-minutes."]}}